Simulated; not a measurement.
{"formula": "Rb3AlS3", "space_group": "C2/m", "property": "electric field gradients and quadrupole couplings", "method": {"name": "r²SCAN+rVV10", "program": "dft", "known_error": "In our tests on 74 crystals, 83 quadrupole couplings of various elements lay typically 10% from the measured ones, and within 25% four times in five, though small ones can be far off."}, "notes": ["The gradients are for atoms at rest. Vzz is the tensor's principal value of largest size. A coupling is the size of eQVzz/h, for the isotope's tabulated quadrupole moment Q (Stone, IAEA, INDC(NDS)-0833, 2021). A site's number counts its element's sites in the structure's order.", "The remaining notes are on the crystal's structure and ground state.", "The gap in r²SCAN+rVV10 is typically 20 to 30% too narrow, by our tests."], "caution": "Some of these results are doubtful; see the notes after them.", "values": {"sites": {"Rb1": {"Vzz_1e21_V_per_m2": -2.05, "asymmetry": 0.1, "isotope": "87Rb", "quadrupole_coupling_size_MHz": 6.62, "highest_NQR_line_MHz": 3.32}, "Rb2": {"Vzz_1e21_V_per_m2": -3.74, "asymmetry": 0.96, "isotope": "87Rb", "quadrupole_coupling_size_MHz": 12.1, "highest_NQR_line_MHz": 6.91}, "Rb3": {"Vzz_1e21_V_per_m2": -3.24, "asymmetry": 0.08, "isotope": "87Rb", "quadrupole_coupling_size_MHz": 10.5, "highest_NQR_line_MHz": 5.23}, "Al": {"Vzz_1e21_V_per_m2": 2.03, "asymmetry": 0.55, "Vzz_axis": "at 90° to its shortest bond (to S)", "isotope": "27Al", "quadrupole_coupling_size_MHz": 7.19, "highest_NQR_line_MHz": 2.05}, "S1": {"Vzz_1e21_V_per_m2": -4.88, "asymmetry": 0.82, "isotope": "33S", "quadrupole_coupling_size_MHz": 8.19, "highest_NQR_line_MHz": 4.53}, "S2": {"Vzz_1e21_V_per_m2": 5.47, "asymmetry": 0.43, "isotope": "33S", "quadrupole_coupling_size_MHz": 9.18, "highest_NQR_line_MHz": 4.73}}}, "structure": {"cell": {"a": 8.707, "b": 13.052, "c": 7.788, "beta": 103.65}, "sites": [["Rb", "4g", 0, 0.1789, 0], ["Rb", "4h", 0, 0.2599, 0.5], ["Rb", "4i", 0.3866, 0, 0.1472], ["Al", "4i", 0.1611, 0, 0.6476], ["S", "4i", 0.1028, 0, 0.3416], ["S", "8j", 0.2141, 0.3599, 0.2284]], "relaxed_in": "r²SCAN+rVV10", "starting_structure": "a calculated one, made by putting other elements into a structure from the Materials Project or the Crystallography Open Database and relaxing it with the learned potential PET-OMat"}, "ground_state": {"method": "r²SCAN+rVV10", "program": "dft", "energy_above_hull_meV_per_atom": 0, "magnetic_order": "none"}, "notes_on_the_results": {"notes": ["By Löwdin's projections, Al's p orbital along the axis of Vzz holds 0.56 electrons, and the two across it 0.58 each on average. These counts move charge from anions to cations, so they compare only between sites with like neighbours, and to about 0.03 electron. In our tests an imbalance of under 0.2 electron followed the gradient poorly.", "Where the asymmetry is near 1, Vzz's sign and axis say little."]}, "run_times": {"this_property": ["r²SCAN+rVV10 single point with electric field gradients (14 atoms, 96 k-points): 6 s on 16 vCPUs (AMD EPYC).", "r²SCAN+rVV10 single point (14 atoms, 96 k-points): 11 s on 16 vCPUs (AMD EPYC).", "Together these used 4.5 vCPU-minutes."]}}